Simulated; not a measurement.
{"reaction": "[Ga(C₁₀H₁₂N₂O₈)]⁻ + H₂O ⇌ [Ga(C₁₀H₁₂N₂O₈)(OH)]²⁻ + H⁺", "what": "Loss of a proton from Ga(III) with 1 × ethylenediaminetetraacetate, at a net charge of −1", "ligand": {"name": "ethylenediaminetetraacetate", "as_a_neutral_molecule": "C₁₀H₁₆N₂O₈", "SMILES_without_its_movable_protons,_and_with_its_donors_numbered": "[O-:3]C(=[O:7])C[N:1](CC([O-:4])=[O:8])CC[N:2](CC([O-:5])=[O:9])CC([O-:6])=[O:10]"}, "about": "An equilibrium in water at 25 °C and infinite dilution, of the sort that decides what wet etches, cleans and polishes dissolve and keep in solution. A complex here has one central atom, and is given in its lowest form found, with whatever number of bound waters that has. Ions and ligands are crossed to fill series, so many of these species would really precipitate, polymerise or react further, or form too slowly to be seen, and none of that is considered.", "series": ["Loss of a proton from M(III) with 1 × ethylenediaminetetraacetate, at a net charge of −1", "Loss of a proton from Ga(III) with 1 × L, at a net charge of −1", "Loss of a proton from Ga(III) with n × ethylenediaminetetraacetate, at a net charge of +3 − 4n", "Loss of a proton from Ga(III) with 1 × ethylenediaminetetraacetate, at a net charge of q"], "method": {"solvent": "There are two models of the water, both inside a continuum. The fuller one gives each solute 12 explicit outer waters, beyond any that are bound to its centre. The other has no outer waters. The continuum has no hydrogen bonds, and hydrates small or highly charged ions too weakly, so without outer waters a reaction that neutralises charge is often too favourable by many powers of ten.", "structures": "The learned potential OrbMol-v2, with a cheap continuum and corrections from DFT, searched the number of bound waters, the donors, the protons' places, the shape and the conformation. The lowest forms were then relaxed in B3LYP-D4 by PySCF, in C-PCM water with SMD's radii, with def2-SVP on H to F, def2-TZVP on heavier atoms (less the main groups' f functions), and diffuse functions on N, chalcogens and halogens. They were ranked by their free energy in ωB97M-V, the main method, less 8 kJ/mol for each bound water, which is our estimate of its gain from outer waters. The lowest was given outer waters, as were any close second and any likely form with one or two more bound waters, which may last only among outer ones. The lowest of those was then taken, by that method and the potential's vibrations, or by DFT's own where those were in doubt. It's used in every method. The model with no outer waters uses the form from which that cluster was begun, which needn't be its own lowest. Except under its clusters, a species is described below as it is with no outer waters.", "outer_waters": "The learned potential searched about 250 arrangements of the outer waters on that form, and B3LYP-D4 relaxed the whole of the likeliest cluster in which the solute keeps its protons and ligands. Its vibrations are from one-sided differences of DFT's forces, less the potential's estimate of their anharmonic error. A solute X has the chemical potential of X(H₂O)₁₂, less that of (H₂O)₁₂ at a twelfth of the liquid's concentration. One minimum so stands for the liquid's many arrangements. Bound waters may come off as it relaxes, which leaves more than 12 outer ones, and those further ones are subtracted at water's own chemical potential. The solute's conformation isn't searched again among the waters, so it may keep an inner hydrogen bond that they would really open. A free ligand, or an ion with only water's ligands, usually has the mean of two or three independent searches. Any CCSD(T) value with outer waters is ωB97M-V's, plus what CCSD(T) changes in the reaction without them, in which each proton is for this counted as H₃O⁺ less H₂O. There is none if a species has another form among the waters.", "free_energies": "All methods share the terms for nuclear motion: a rigid rotor with B3LYP-D4's unscaled harmonic vibrations, from differences of its forces, with Grimme's free-rotor entropy for modes under about 100 cm⁻¹. Small imaginary wavenumbers, which waters' nearly free turns often give, count as real. The terms include the spin's multiplicity and the symmetry number, which for a complex and its clusters is that of its donors on the nearest ideal polyhedron, halved if it's chiral and its ligand isn't. A linear complex has the whole molecule's, if that is larger. Other forms, conformers and orbital degeneracy aren't counted. Solutes are at 1 mol/L, and water is the pure liquid.", "energies": "Final energies are single points by PySCF, in the def2-TZVPD basis with density fitting, in SMD's continuum of water at 25 °C, with SMD18's radii for Br and I and at least 2 Å for each metal. Elements past Kr have def2's scalar-relativistic core potentials, and there is no other relativity, no spin–orbit coupling and no counterpoise correction. The second continuum is C-PCM, with 1.2 times the van der Waals radii (1.32 Å for H, and at least 2.4 Å for metals) and no surface tensions. The values in a vacuum are on the same structures. There most ions with two or more negative charges don't bind their last electrons, which only the basis holds in.", "water": "With outer waters, a water molecule's chemical potential is the step from (H₂O)₁₂ to (H₂O)₁₃, by the means of about 16 searches of each. Without them, it's that of one molecule in the continuum, at 55.34 mol/L.", "protons": "With outer waters, the proton's chemical potential is calculated, as the step from (H₂O)₁₂ to H⁺(H₂O)₁₂. Without them it isn't calculated: its hydration free energy is −1112.5 kJ/mol, which Tissandier and colleagues derived from measurements (as given by Kelly, Cramer and Truhlar, J. Phys. Chem. B 111, 408).", "properties": "Charges, spins and Wiberg's bond orders are of ωB97M-V's orbitals in SMD, in intrinsic atomic orbitals that are built on the free atoms' Hartree–Fock orbitals. The frontier levels are that calculation's too, where the lowest empty one is often a diffuse state, and the dipole is about the centre of mass.", "tests": "Of 464 species that were searched again with twice the starts, 13 came out over 14 kJ/mol lower with outer waters, which is 2.5 powers of ten in a constant, and 13 as much higher. The largest fall was 25 kJ/mol. Of 925 searches of outer waters on ions that had several, 1 ended over 25 kJ/mol above their middle one, or the lower of two. Such a stray is left out, but wouldn't be noticed in a complex with a ligand, which nearly always has only one. In 189 reactions with no outer waters, ωB97M-V/def2-QZVPPD was 2.9 kJ/mol from the main method on average (4.2% of their free energies' mean size). In 189 reactions with no outer waters, ωB97M-V by Psi4 was 0.9 kJ/mol from the main method on average (1.3% of their free energies' mean size).", "runs": "The runs below include those on rival forms, whose warnings needn't apply to the forms that are used."}, "doubts": ["Some of these results are doubtful; see the notes after them."], "results": [{"model": "with 12 outer waters", "equation": "[Ga(C₁₀H₁₂N₂O₈)]⁻ + H₂O ⇌ [Ga(C₁₀H₁₂N₂O₈)(OH)]²⁻ + H⁺", "known_error": "Against 183 pKa values of complexes and oxoacids that were measured, or follow from measured constants, ωB97M-V's values with 12 outer waters were 1.6 powers of ten off on average (26% of their mean size), with a mean error of −0.3. The other methods' average misses were: PBE0-D3(BJ) 2.2, r²SCAN-D4 2.6, CCSD(T) 2.1 (on 81). Between like-charged cases that differ only in the ion or the ligand, the 1548 changes were off by 55% of their measured mean size, and 90% of the 1221 of a power of ten or more had the right sign. Within one oxidation state, the 563 changes were off by 80% of their measured mean size, and 85% of the 362 of a power of ten or more had the right sign. The check of ωB97M-V, whose marks were 2 powers of ten, 50% and 85%, was missed. For the 29 with this case's charges, the mean error was +0.0, with a standard deviation of 1.6. For the 4 with this ion, the mean error was +0.5. For the 13 with this ligand, the mean error was −0.3, with a standard deviation of 1.9.", "scatter": "Independent searches of one solute's outer waters scatter by about 6 kJ/mol, which here is a standard deviation of about 1.4 in the value.", "pKa": {"ωB97M-V": 5.0, "PBE0-D3(BJ)": 5.1, "r²SCAN-D4": 3.1}, "agreement": "The 3 methods agree in sign, and span 2.0, or 40% of ωB97M-V's value. They share the structures and the model of the water, whose errors aren't in that spread."}, {"model": "with no outer waters", "equation": "[Ga(C₁₀H₁₂N₂O₈)]⁻ + H₂O ⇌ [Ga(C₁₀H₁₂N₂O₈)(OH)]²⁻ + H⁺", "known_error": "Against 184 pKa values of complexes and oxoacids that were measured, or follow from measured constants, ωB97M-V's values with no outer waters were 3.7 powers of ten off on average (61% of their mean size), with a mean error of −1.6. The other methods' average misses were: PBE0-D3(BJ) 3.7, r²SCAN-D4 3.6, LC-ωPBE-D3(BJ) 3.8, CCSD(T) 4.3 (on 98). Between like-charged cases that differ only in the ion or the ligand, the 1583 changes were off by 91% of their measured mean size, and 87% of the 1256 of a power of ten or more had the right sign. Within one oxidation state, the 564 changes were off by 118% of their measured mean size, and 85% of the 363 of a power of ten or more had the right sign. The check of ωB97M-V, whose marks were 2 powers of ten, 50% and 85%, was missed. For the 29 with this case's charges, the mean error was +2.8, with a standard deviation of 2.9. For the 4 with this ion, the mean error was −5.2. For the 13 with this ligand, the mean error was +0.3, with a standard deviation of 4.3.", "pKa": {"ωB97M-V": 10.9, "PBE0-D3(BJ)": 14.0, "r²SCAN-D4": 12.2, "LC-ωPBE-D3(BJ)": 14.5}, "agreement": "The 4 methods agree in sign, and span 3.6, or 33% of ωB97M-V's value. They share the structures and the model of the water, whose errors aren't in that spread.", "in_another_continuum": {"ωB97M-V in C-PCM": 13.5}}], "free_energy's_parts_kJ_per_mol": {"ωB97M-V energy in a vacuum": 1598.1, "ωB97M-V SMD solvation": -397.7, "the protons' cited hydration": -1112.5, "B3LYP-D4 nuclear motion, with spin and symmetry": -25.7, "total with no outer waters": 62.2, "ωB97M-V change to the model with outer waters": -33.5, "total with 12 outer waters": 28.7}, "species": [{"species": "[Ga(C₁₀H₁₂N₂O₈)]⁻", "spin": "singlet", "coordination_number": 6, "shape": "distorted octahedral", "opposite_each_other": ["amine N of C₁₀H₁₂N₂O₈ and carboxyl O of C₁₀H₁₂N₂O₈", "amine N of C₁₀H₁₂N₂O₈ and carboxyl O of C₁₀H₁₂N₂O₈", "carboxyl O of C₁₀H₁₂N₂O₈ and carboxyl O of C₁₀H₁₂N₂O₈"], "bonds_to_the_centre": [{"donor": "carboxyl O of C₁₀H₁₂N₂O₈", "B3LYP-D4_lengths_Å": [1.958, 1.958, 1.992, 1.992], "ωB97M-V_bond_orders": [0.47, 0.47, 0.43, 0.43]}, {"donor": "amine N of C₁₀H₁₂N₂O₈", "B3LYP-D4_lengths_Å": [2.133, 2.133], "ωB97M-V_bond_orders": [0.32, 0.32]}], "ωB97M-V_charges_e": {"Ga": 1.21, "C₁₀H₁₂N₂O₈": -2.22}, "ωB97M-V_levels_eV": {"highest filled": -9.832, "lowest empty": 0.833}, "ωB97M-V_dipole_D": 19.72, "ωB97M-V_SMD_solvation_energy_kJ_per_mol": -329.6, "B3LYP-D4_zero_point_energy_kJ_per_mol": 630.5, "symmetry_number": 1.0, "searched": {"relaxations by the learned potential": 1188, "constitutions ranked by DFT": 45, "forms that DFT began to relax": 8}, "other_forms": [{"form": "[Ga(C₁₀H₁₂N₂O₈)(H₂O)]⁻", "spin": "singlet", "shape": "octahedral", "donors": {"amine N of C₁₀H₁₂N₂O₈": 2, "carboxyl O of C₁₀H₁₂N₂O₈": 3, "H₂O": 1}, "free_energy_above_it_with_no_outer_waters_kJ_per_mol": {"ωB97M-V": 27.6, "PBE0-D3(BJ)": 22.0, "r²SCAN-D4": 18.6, "LC-ωPBE-D3(BJ)": 28.9}}], "B3LYP-D4_harmonic_wavenumbers_cm⁻¹": "43 50 56 80 109 111 160 170 197 206 231 237 241 250 282 308 313 347 353 379 389 403 407 433 483 500 535 541 545 557 582 592 631 671 736 738 744 747 856 889 928 930 936 939 978 978 981 988 1008 1032 1062 1119 1125 1128 1188 1229 1255 1289 1291 1307 1320 1331 1334 1334 1342 1357 1360 1374 1389 1391 1406 1428 1432 1443 1447 1473 1480 1660 1663 1674 1684 3074 3077 3078 3079 3081 3082 3133 3136 3137 3142 3142 3145", "B3LYP-D4_atoms_Å": "Ga 0.000 0.000 0.000; O 1.416 0.148 -1.345; C 1.152 -0.437 -2.472; O 1.973 -0.566 -3.382; C -0.261 -1.022 -2.632; N -1.209 -0.351 -1.722; C -1.638 0.971 -2.242; C -1.336 2.134 -1.300; O -1.760 3.260 -1.585; O -0.635 1.871 -0.254; C -2.353 -1.175 -1.250; C -2.834 -0.661 0.108; N -1.709 -0.681 1.080; C -1.788 0.299 2.180; C -0.381 0.712 2.642; O 0.580 0.559 1.785; O -0.223 1.187 3.768; C -1.408 -2.047 1.573; C -0.137 -2.653 0.982; O 0.587 -1.888 0.244; O 0.142 -3.828 1.245; H -0.575 -0.949 -3.683; H -0.197 -2.086 -2.365; H -2.716 0.968 -2.459; H -1.120 1.186 -3.187; H -3.180 -1.143 -1.974; H -2.015 -2.216 -1.172; H -3.668 -1.283 0.466; H -3.198 0.371 0.026; H -2.361 -0.086 3.036; H -2.284 1.210 1.817; H -1.276 -2.030 2.664; H -2.248 -2.726 1.363", "its_clusters_with_outer_waters": [{"hydrogen_bonds_given_to_the_outer_waters": 0, "hydrogen_bonds_taken_from_them": 8, "ωB97M-V_charge_on_them_e": -0.47, "B3LYP-D4_bonds_to_the_centre_Å": {"carboxyl O of C₁₀H₁₂N₂O₈": [1.955, 1.958, 1.983, 2.003], "amine N of C₁₀H₁₂N₂O₈": [2.127, 2.132]}, "ωB97M-V_chemical_potential_less_that_with_no_outer_waters_kJ_per_mol": -5.7}], "the_first_cluster's_B3LYP-D4_atoms_Å": "Ga 0.000 0.000 0.000; O 1.455 0.143 -1.302; C 1.098 -0.086 -2.518; O 1.907 -0.205 -3.450; C -0.401 -0.253 -2.797; N -1.199 0.365 -1.719; C -1.303 1.837 -1.879; C -0.773 2.623 -0.684; O -0.915 3.854 -0.661; O -0.188 1.959 0.245; C -2.514 -0.272 -1.438; C -2.905 -0.038 0.023; N -1.840 -0.565 0.918; C -1.734 0.068 2.246; C -0.282 0.037 2.734; O 0.642 -0.065 1.845; O -0.046 0.134 3.949; C -1.866 -2.046 1.011; C -0.796 -2.720 0.167; O 0.144 -1.977 -0.291; O -0.855 -3.946 -0.015; H -0.644 0.164 -3.784; H -0.599 -1.334 -2.824; H -2.346 2.133 -2.057; H -0.725 2.161 -2.756; H -3.291 0.137 -2.100; H -2.428 -1.345 -1.651; H -3.866 -0.530 0.233; H -3.024 1.033 0.228; H -2.387 -0.410 2.988; H -2.018 1.127 2.168; H -1.678 -2.359 2.048; H -2.852 -2.438 0.727; O 2.673 0.068 4.401; H 1.693 0.139 4.302; H 2.831 0.046 5.357; O 0.753 -3.862 4.181; H 0.090 -3.239 4.560; H 1.533 -3.312 3.897; O 1.145 -0.625 -6.089; H 0.678 -1.474 -6.108; H 1.379 -0.493 -5.143; O -2.283 5.189 -2.664; H -3.142 5.418 -2.281; H -1.815 4.696 -1.949; O 2.780 -2.716 0.597; H 2.754 -3.703 0.570; H 1.907 -2.447 0.252; O 0.973 -5.045 -1.771; H 0.543 -5.816 -2.170; H 0.285 -4.639 -1.190; O -1.116 -2.108 5.247; H -1.040 -2.042 6.211; H -0.812 -1.239 4.907; O 2.931 -2.497 3.346; H 2.889 -1.567 3.664; H 2.871 -2.463 2.360; O 0.225 -5.553 2.103; H -0.270 -5.048 1.430; H 0.355 -4.917 2.849; O 2.526 -5.481 0.512; H 1.780 -5.573 1.151; H 2.072 -5.458 -0.361; O 4.588 -0.347 -2.704; H 5.066 -0.563 -3.518; H 3.644 -0.288 -2.978; O 1.529 -5.921 5.823; H 1.421 -6.713 5.275; H 1.248 -5.175 5.239"}, {"species": "[Ga(C₁₀H₁₂N₂O₈)(OH)]²⁻", "spin": "singlet", "coordination_number": 6, "shape": "distorted octahedral", "opposite_each_other": ["OH and amine N of C₁₀H₁₂N₂O₈", "amine N of C₁₀H₁₂N₂O₈ and carboxyl O of C₁₀H₁₂N₂O₈", "carboxyl O of C₁₀H₁₂N₂O₈ and carboxyl O of C₁₀H₁₂N₂O₈"], "bonds_to_the_centre": [{"donor": "carboxyl O of C₁₀H₁₂N₂O₈", "B3LYP-D4_lengths_Å": [1.992, 2.007, 2.019], "ωB97M-V_bond_orders": [0.42, 0.41, 0.41]}, {"donor": "amine N of C₁₀H₁₂N₂O₈", "B3LYP-D4_lengths_Å": [2.176, 2.206], "ωB97M-V_bond_orders": [0.31, 0.31]}, {"donor": "OH", "B3LYP-D4_lengths_Å": [1.873], "ωB97M-V_bond_orders": [0.65]}], "ωB97M-V_charges_e": {"Ga": 1.19, "C₁₀H₁₂N₂O₈": -2.62, "OH": -0.57}, "most_positive_proton": {"on": "O", "ωB97M-V_charge_e": 0.378, "B3LYP-D4_bond_length_Å": 0.967}, "ωB97M-V_levels_eV": {"highest filled": -9.244, "lowest empty": 0.834}, "ωB97M-V_dipole_D": 14.47, "ωB97M-V_SMD_solvation_energy_kJ_per_mol": -758.0, "B3LYP-D4_zero_point_energy_kJ_per_mol": 660.7, "symmetry_number": 0.5, "searched": {"relaxations by the learned potential": 396, "constitutions ranked by DFT": 32, "forms that DFT began to relax": 10}, "B3LYP-D4_harmonic_wavenumbers_cm⁻¹": "35 48 50 64 86 90 97 128 138 153 162 169 183 199 211 218 235 241 254 291 307 335 356 368 380 404 439 455 487 525 531 554 559 573 589 593 625 662 713 735 746 774 808 827 880 915 938 939 945 978 982 984 989 1013 1026 1074 1113 1125 1133 1187 1232 1263 1289 1302 1317 1327 1331 1338 1344 1346 1378 1385 1394 1395 1407 1418 1434 1434 1442 1449 1472 1481 1584 1648 1653 1663 3064 3073 3076 3080 3082 3089 3130 3132 3137 3140 3142 3147 3822", "B3LYP-D4_atoms_Å": "Ga 0.000 0.000 0.000; O -0.847 -1.405 1.130; C -0.552 -2.636 0.909; O -1.017 -3.586 1.552; C 0.408 -2.927 -0.242; N 1.056 -1.722 -0.809; C 0.855 -1.627 -2.265; C -0.537 -1.073 -2.581; O -1.101 -0.392 -1.647; O -1.033 -1.269 -3.698; C 2.465 -1.579 -0.379; C 2.531 -1.134 1.075; N 1.777 0.130 1.301; C 1.323 0.265 2.704; C 2.389 0.387 3.809; O 3.609 0.417 3.510; O 1.917 0.457 4.979; C 2.518 1.321 0.829; C 2.183 1.733 -0.601; O 1.122 1.229 -1.123; O 2.917 2.546 -1.178; H -0.187 -3.430 -1.018; H 1.162 -3.651 0.101; H 0.998 -2.596 -2.765; H 1.582 -0.917 -2.684; H 2.952 -0.847 -1.035; H 3.005 -2.532 -0.493; H 3.582 -1.011 1.367; H 2.098 -1.902 1.729; H 0.677 1.151 2.766; H 0.692 -0.601 2.941; H 3.604 1.177 0.909; H 2.255 2.181 1.462; O -1.107 1.309 0.754; H -0.886 2.179 0.395", "its_clusters_with_outer_waters": [{"hydrogen_bonds_given_to_the_outer_waters": 1, "hydrogen_bonds_taken_from_them": 9, "ωB97M-V_charge_on_them_e": -0.59, "B3LYP-D4_bonds_to_the_centre_Å": {"carboxyl O of C₁₀H₁₂N₂O₈": [1.984, 1.984, 2.006], "amine N of C₁₀H₁₂N₂O₈": [2.173, 2.178], "OH": [1.872]}, "ωB97M-V_chemical_potential_less_that_with_no_outer_waters_kJ_per_mol": -37.3}], "the_first_cluster's_B3LYP-D4_atoms_Å": "Ga 0.000 0.000 0.000; O -0.427 -1.388 1.352; C 0.002 -2.576 1.181; O -0.276 -3.514 1.953; C 0.879 -2.842 -0.037; N 1.215 -1.619 -0.803; C 0.783 -1.715 -2.210; C -0.711 -1.400 -2.331; O -1.238 -0.760 -1.351; O -1.341 -1.726 -3.348; C 2.618 -1.185 -0.606; C 2.790 -0.557 0.773; N 1.850 0.582 0.981; C 1.510 0.808 2.403; C 2.613 1.286 3.349; O 3.792 1.406 2.947; O 2.206 1.527 4.529; C 2.298 1.819 0.300; C 1.698 2.010 -1.089; O 0.698 1.258 -1.398; O 2.159 2.883 -1.832; H 0.331 -3.549 -0.676; H 1.792 -3.357 0.298; H 0.996 -2.703 -2.644; H 1.316 -0.961 -2.805; H 2.867 -0.466 -1.396; H 3.308 -2.036 -0.704; H 3.828 -0.222 0.890; H 2.592 -1.298 1.559; H 0.699 1.545 2.443; H 1.103 -0.125 2.813; H 3.392 1.859 0.222; H 1.977 2.691 0.887; O -1.212 1.183 0.798; H -0.935 2.122 0.753; O -4.719 1.173 2.291; H -3.843 1.013 2.721; H -5.008 2.034 2.630; O -1.211 2.243 -3.209; H -1.942 1.584 -3.215; H -0.524 1.860 -2.621; O 5.766 2.194 4.698; H 5.224 2.332 5.503; H 5.086 1.909 4.040; O -0.458 1.619 5.135; H -0.628 2.557 5.309; H 0.504 1.577 4.890; O -3.408 0.473 -3.039; H -2.881 -0.349 -3.060; H -3.556 0.654 -2.085; O 3.690 2.353 6.631; H 3.397 3.256 6.828; H 3.143 2.070 5.850; O -2.077 -2.189 3.873; H -2.086 -1.246 3.590; H -1.474 -2.632 3.243; O -2.182 0.556 3.206; H -1.761 0.777 2.328; H -1.601 0.972 3.884; O -0.716 3.946 0.604; H 0.132 4.169 0.193; H -1.377 3.981 -0.133; O -2.624 3.771 -1.360; H -3.117 3.015 -0.968; H -2.096 3.340 -2.073; O 0.633 -6.072 1.455; H 1.033 -6.049 0.573; H 0.324 -5.147 1.607; O -3.614 1.344 -0.336; H -4.183 1.303 0.463; H -2.697 1.223 0.044"}], "notes_on_the_results": {"doubts": ["[Ga(C₁₀H₁₂N₂O₈)]⁻: In a cluster with outer waters: It has an imaginary wavenumber of 104i cm⁻¹, which was counted as real, so it may not be a minimum."]}, "run_times": ["a search by a learned potential (OrbMol-v2, with a cheap continuum), with single points by B3LYP-D4 in C-PCM water in PySCF (45 atoms): 1,432 s on 16 vCPUs (AMD EPYC).", "relaxation of the likeliest forms by B3LYP-D4 in C-PCM water, in PySCF, 2 runs (36 to 38 atoms): 1,330 to 1,493 s each on 16 vCPUs (AMD EPYC).", "a search by a learned potential (OrbMol-v2, with a cheap continuum), with single points and forces by B3LYP-D4 in C-PCM water in PySCF, 3 runs (45 to 47 atoms): 1,407 to 2,502 s each on 16 vCPUs (AMD EPYC, Intel Xeon).", "a search by a learned potential (OrbMol-v2, with a cheap continuum), with single points by B3LYP-D4 in C-PCM water in PySCF (3 atoms): 18 s on 8 vCPUs (AMD EPYC).", "relaxation of the likeliest forms by B3LYP-D4 in C-PCM water, in PySCF (3 atoms): 17 s on 4 vCPUs (AMD EPYC).", "vibrations by B3LYP-D4 in C-PCM water, in PySCF (3 atoms): 5 s on 4 vCPUs (AMD EPYC).", "def2-TZVPD single points in PySCF, in four functionals in SMD water, and in ωB97M-V also in C-PCM and a vacuum (3 atoms): 11 s on 4 vCPUs (AMD EPYC).", "def2-TZVPD single points in PySCF, in four functionals in SMD water, and in ωB97M-V also in C-PCM and a vacuum, 6 runs (33 to 36 atoms): 796 to 1,068 s each on 16 vCPUs (AMD EPYC, Intel Xeon).", "vibrations by B3LYP-D4 in C-PCM water, in PySCF, 3 runs (33 to 36 atoms): 1,553 to 2,099 s each on 32 vCPUs (AMD EPYC).", "a search for forms with more bound waters by a learned potential (OrbMol-v2, with a cheap continuum), with single points by B3LYP-D4 in C-PCM water in PySCF, 2 runs (36 to 38 atoms): 109 to 132 s each on 16 vCPUs (AMD EPYC, Intel Xeon).", "a search of outer waters by a learned potential (OrbMol-v2, with a cheap continuum), 2 runs (69 to 71 atoms): 1,611 to 2,049 s each on 32 vCPUs (AMD EPYC).", "relaxation with outer waters by B3LYP-D4 in C-PCM water, in PySCF, 2 runs (69 to 71 atoms): 1,630 to 1,871 s each on 32 vCPUs (AMD EPYC).", "vibrations with outer waters by B3LYP-D4 in C-PCM water, in PySCF, 11 runs (69 to 71 atoms): 3,423 to 4,944 s each on 32 vCPUs (AMD EPYC, Intel Xeon).", "def2-TZVPD single points in PySCF, in three functionals in SMD water, 2 runs (69 to 71 atoms): 1,311 to 2,197 s each on 60 vCPUs (Intel Xeon)."]}